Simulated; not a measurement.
{"material": "amorphous W₆₄N₃₆", "nominal_atomic_percent": {"N": 36.0, "W": 64.0}, "how_its_cells_were_made": "The learned potential PET-MAD-S 1.6 cooled 6 melts of about 100 atoms (starting temperature 4200 to 4500 K) at 92 to 98 K/ps, with its pressure corrected to DFT's, to 45% of their starting temperature, and then to 300 K in a few ps. VASP, in r²SCAN at one k-point, without spin, then relaxed each glass's atoms and volume at 0 K. Springs keep nitrogen atoms from pairing while a cell is hot, so a real melt might lose that nitrogen as gas. So fast a quench leaves more disorder than a real glass has, and the composition may really crystallise or unmix.", "cell": "Number 6 of 6. One cell's values scatter about the glass's.", "atoms_in_the_cell": {"N": 36, "W": 64}, "structure": {"method": "A learned potential's quench, relaxed in r²SCAN by VASP.", "cubic_cell_side_angstrom": 10.926, "positions_angstrom": {"N": [[9.15, 4.96, 2.82], [3.07, 10.45, 10.38], [8.47, 7.28, 1.99], [9.1, 6.01, 7.5], [9.46, 1.73, 4.46], [3.18, 9.09, 7.58], [0.12, 0.2, 7.66], [6.4, 3.41, 10.07], [3.48, 0.59, 6.27], [5.43, 0.31, 8.41], [3.49, 4.22, 4.67], [1.97, 4.11, 6.99], [7.49, 0.81, 6.59], [0.25, 3.71, 8.97], [5.35, 8.16, 1.26], [4.6, 4.65, 7.22], [9.61, 2.45, 7.0], [3.45, 8.74, 3.68], [5.81, 5.72, 3.59], [2.12, 7.61, 5.66], [7.0, 8.01, 6.82], [2.14, 1.71, 8.64], [9.19, 9.81, 2.09], [6.58, 8.55, 3.54], [1.47, 2.01, 5.7], [9.44, 5.05, 10.25], [9.35, 1.86, 0.77], [0.34, 0.25, 10.38], [10.59, 4.98, 5.22], [0.93, 0.5, 2.3], [2.53, 5.61, 10.29], [7.2, 0.46, 3.68], [4.74, 6.72, 5.55], [1.4, 10.27, 4.73], [5.18, 9.59, 5.75], [1.46, 2.89, 0.33]], "W": [[0.45, 1.17, 4.23], [10.49, 6.24, 2.18], [9.13, 8.08, 6.74], [9.06, 0.72, 8.01], [5.96, 5.35, 10.59], [4.18, 5.86, 8.78], [8.17, 6.47, 0.16], [1.97, 7.95, 2.35], [8.47, 8.78, 9.46], [1.39, 7.33, 10.69], [1.53, 5.35, 8.48], [9.98, 3.48, 3.82], [7.95, 2.13, 10.13], [3.2, 9.49, 5.55], [1.91, 5.38, 2.63], [10.91, 9.58, 9.08], [3.03, 5.86, 6.15], [7.32, 4.5, 3.27], [6.75, 7.02, 5.14], [0.02, 9.57, 3.25], [8.74, 10.85, 5.12], [4.32, 1.66, 2.04], [10.07, 8.35, 0.82], [6.33, 3.26, 1.19], [6.85, 0.71, 1.65], [10.9, 9.9, 6.14], [7.26, 9.01, 1.44], [3.26, 8.74, 9.53], [6.76, 10.66, 9.96], [6.37, 3.87, 8.11], [5.49, 10.29, 3.86], [0.37, 6.89, 4.83], [1.79, 2.54, 2.32], [3.59, 3.09, 8.05], [9.12, 3.82, 1.11], [7.18, 6.45, 8.25], [10.68, 2.16, 10.15], [9.32, 10.81, 0.27], [8.7, 5.4, 5.69], [3.42, 0.23, 8.18], [1.4, 3.98, 4.94], [5.84, 8.04, 10.12], [4.77, 7.41, 3.03], [8.88, 8.13, 3.8], [1.35, 7.75, 7.57], [2.75, 10.67, 3.1], [4.4, 4.48, 2.76], [3.89, 6.74, 0.67], [3.44, 2.03, 4.86], [0.5, 4.67, 0.12], [3.4, 4.01, 0.38], [4.93, 7.97, 7.26], [2.75, 1.44, 10.64], [4.61, 10.13, 0.86], [10.08, 6.72, 9.14], [5.5, 4.55, 5.39], [5.42, 1.57, 6.72], [6.85, 9.95, 7.4], [9.14, 4.02, 8.27], [5.17, 1.81, 9.89], [1.36, 10.06, 0.75], [6.12, 2.21, 3.92], [7.91, 2.82, 5.87], [0.59, 2.36, 7.46]]}}, "density": {"method": "The volume that VASP's r²SCAN gave after the learned potential's quench.", "known_error": "Against 31 measured amorphous metals it was 3% high on average, and its root-mean-square error in a change was 9%.", "g_per_cm3": 15.6}, "resistivity": {"method": "Calculated by the Kubo–Greenwood formula, in r²SCAN without spin, by our plane-wave PAW DFT code, at 500 eV on a shifted 3×3×3 mesh. The formula's delta function is broadened to a half-width of 0.1 eV at 1/e of its height. The conductivity is averaged over the axes. The structure is VASP's relaxed one, with no thermal motion, so the temperature enters only by the Fermi function. Spin–orbit coupling, localisation beyond the cell, and a real sample's impurities, voids and surfaces are left out.", "known_error": "It narrowly missed our bar on 93 measured amorphous metals with under 40% of Mn, Fe and Co. It was about 10% low on average, and the root-mean-square error of the logarithm was 26% (32% among films), against 53% for one constant. By a split made afterwards, the 71 that are based on transition metals give 21% against 28%, with 83% of clearly different pairs in the right order, where our bar is 85%. All ten that measure over 300 µΩ cm came out at 0.4 to 0.7 of that. Only one of the 93 held nitrogen, and none was a boride or phosphide of an early transition metal.", "cautions": ["Some of these results are doubtful; see the notes after them."], "at_300_k_microohm_cm": 222.0, "at_other_broadenings_microohm_cm": {"0.05 eV": 229.0, "0.2 eV": 208.0, "0.4 eV": 192.0}, "notes_on_the_results": {"cautions": ["In this cell, the program found no broadening at which the conductivity is level at 300 K.", "The ten checked alloys that were calculated at over 200 µΩ cm came out at 0.5 to 1.4 of their measured values, and mostly too low."]}}, "density_of_states": {"method": "Our sums over the same levels, in r²SCAN without spin, by our plane-wave PAW DFT code, each broadened by exp(−x²/s²) with s = 0.15 eV, and counting both spins.", "known_error": "It wasn't checked against measurements. A measured Sommerfeld coefficient is larger than the bare one, by the electrons' coupling to vibrations and spins.", "at_the_fermi_level_per_ev_and_atom": 0.43}, "run_times": ["r²SCAN ground state and Kubo–Greenwood sums in our DFT code (100 atoms): 145 s on 16 vCPUs (AMD EPYC)."]}